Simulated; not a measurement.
{"formula": "Ba6AgN3", "space_group": "P-1", "property": "magnetic ground state among collinear orders", "method": {"name": "r²SCAN+rVV10", "program": "dft", "known_error": "On metals with no moment on V to Ni or in an f shell in our tests, it told rightly whether a magnet has a net moment or is an antiferromagnet in 4 of 7, gave moments to 7 of 18 that have no magnetic order, and made weak magnets' moments several times too large. Its competing phases and elements may have used any of our builds. Put on one zero, their energies agreed within 0.13 meV per atom in nine of ten, but about one magnetic run in fifty ended in another state."}, "notes": ["The moments are spins alone, and a site's is that within a sphere whose radius is about 0.4 of its atom's shortest bond.", "A label such as Ba1 counts that element's sites, in the structure's order."], "caution": "Some of these results are doubtful; see the notes after them.", "structure": {"cell": {"a": 3.992, "b": 11.515, "c": 14.794, "alpha": 102.87, "beta": 97.72, "gamma": 99.95}, "sites": [["Ag", "2i", 0.0003, 0.1164, 0.3779], ["Ba", "2i", 0.1473, 0.5178, 0.2814], ["Ba", "2i", 0.151, 0.8559, 0.9433], ["Ba", "2i", 0.1611, 0.1934, 0.6242], ["Ba", "2i", 0.3354, 0.9625, 0.2049], ["Ba", "2i", 0.3425, 0.6413, 0.5456], ["Ba", "2i", 0.3545, 0.3218, 0.8902], ["N", "2i", 0.2398, 0.7406, 0.2429], ["N", "2i", 0.2571, 0.4192, 0.589], ["N", "2i", 0.2601, 0.0959, 0.9285]], "relaxed_in": "r²SCAN+rVV10", "starting_structure": "a calculated one from the Alexandria database"}, "values": {"magnetic_order": "antiferromagnetic", "kind_of_order_is_decided_in_this_method": true, "net_moment_μB_per_formula_unit": 0.0, "site_moments_μB": {"Ag": [0.02, -0.02], "Ba1": [0.01, -0.01], "Ba5": [0.01, -0.01], "Ba3": [0.01, -0.01]}, "list_of_orders": [{"order": "an opposed order", "energy_meV_per_magnetic_atom": -31}, {"order": "spins opposed in none of the Ag–Ag pairs at 3.95 Å, none at 4.48 Å, all at 8.71 Å and none at 12.01 Å", "energy_meV_per_magnetic_atom": -11.9}, {"order": "spins opposed in none of the Ag–Ag pairs at 3.95 Å, all at 4.48 Å, none at 8.71 Å and none at 12.01 Å", "energy_meV_per_magnetic_atom": -8.2}, {"order": "spins opposed in none of the Ag–Ag pairs at 3.95 Å, all at 4.48 Å, none at 8.71 Å and all at 12.01 Å", "energy_meV_per_magnetic_atom": -0.8}, {"order": "parallel spins", "energy_meV_per_magnetic_atom": 0}]}, "ground_state": {"method": "r²SCAN+rVV10", "program": "dft", "energy_above_hull_meV_per_atom": 32}, "notes_on_the_results": {"notes": ["By their coarse meshes of k-points, the list's energies can be several meV off.", "The crystal's relaxation began in space group P2_1/m with 20 atoms in the primitive cell, and didn't keep that symmetry.", "Spins are opposed in all of the Ag–Ag pairs at 3.99 Å and in none at 4.95 Å. Each spin is spread over several atoms or lies between them. The spin density's absolute value adds up to 0.91 μB per formula unit, and the moments within atomic spheres, without their signs, to 0.05. The state that counts as parallel spins has a net moment of 0.46 μB per formula unit, though part of that state's own spin density is opposed, so that its absolute value adds up to 1.02. DFT often gives a metal weak moments that the real one lacks, so this one's may not be real.", "This is the lowest state found from 20 collinear starts. The list's distances and energies, per Ag, are from rougher runs with fewer k-points, on the structure relaxed from parallel spins. The order that ends lowest has all at 3.95 Å, half at 4.48 Å, half at 8.71 Å and half at 12.01 Å opposed. With the two compared states relaxed and with the full k-points, this state lies 224 meV per Ag below parallel spins. Most of the moment lies outside the spheres of the atoms that count as magnetic, so these energies aren't couplings between those atoms' spins. The list leaves out the starts that lost their opposed spins, or that were compared only on other k-points, and some higher states. With the full k-points, the start that is lowest in the list ends 0.1 meV per Ag above this order, before either is relaxed.", "This order ends lower than in the list, after a relaxation that strains the crystal by up to 10.1% and shifts atoms by up to 1.70 Å.", "A start with parallel spins that is relaxed from this order's structure ends 44 meV per Ag above it. So the larger difference holds a change of structure, and isn't only a coupling of the spins.", "Another opposed order of its spins, which wasn't relaxed, may lie as low, and would have somewhat different moments and bands."]}}